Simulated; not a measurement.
{"formula": "Bi3FeO6", "space_group": "Cmc2_1", "property": "piezoelectric response", "method": {"name": "r²SCAN+U (U = 2.5 eV on Fe), from the Berry phases and stresses of strained cells, the Born charges and the vibrations at Γ, at 0 K", "program": "dft", "known_error": "In our tests of r²SCAN on three crystals like wurtzite, d₃₃ was 2 to 20% from the measured one, and a soft crystal's coefficients, or those whose electrons' and atoms' parts largely cancel, can be much further off; none of those tests was on a magnet."}, "notes": ["The values leave out spin–orbit coupling.", "The remaining notes are on the crystal's structure and ground state.", "In our tests on oxides, the gap in r²SCAN with a U missed measured ones by 0.5 eV on average, and was about as often too wide as too narrow.", "With spin–orbit coupling a gap in r²SCAN+U is usually too narrow, so it needn't be nearer the real one than the gap without.", "r²SCAN+U can choose the wrong magnetic order, or give one to a crystal that really has none."], "structure": {"cell": {"a": 9.512, "b": 11.786, "c": 5.503}, "sites": [["Bi", "4a", 0, 0.1028, 0], ["Bi", "8b", 0.193, 0.3836, -0.0132], ["Fe", "4a", 0, 0.3063, 0.54], ["O", "4a", 0, 0.2744, 0.2079], ["O", "4a", 0, 0.4421, 0.7199], ["O", "8b", 0.1526, 0.034, 0.252], ["O", "8b", 0.1631, 0.2468, 0.7009]], "relaxed_in": "r²SCAN+U (U = 2.5 eV on Fe)", "starting_structure": "a calculated one from the Alexandria database"}, "values": {"largest_longitudinal_e_C_per_m2": null, "largest_longitudinal_d_pC_per_N": null, "largest_shear_d_pC_per_N": null, "size_of_hydrostatic_d_pC_per_N": null, "largest_longitudinal_g_mV_m_per_N": null, "largest_thickness_coupling_k2_percent": null, "largest_shear_thickness_coupling_k2_percent": null, "largest_clamped_film_e31f_C_per_m2": null, "largest_harvesting_figure_GPa": null, "e_C_per_m2": null, "d_pC_per_N": null}, "ground_state": {"method": "r²SCAN+U", "program": "dft", "energy_above_hull_meV_per_atom": 70, "magnetic_order": "antiferromagnetic"}, "notes_on_the_results": {"notes": ["No reliable coefficients were found. A vibration at Γ is imaginary, at 91i cm⁻¹, so in r²SCAN+U the crystal would distort, unless zero-point motion or heat holds it. The response to a strain is given only at a minimum. That vibration's kinetic energy is 73% O and 22% Bi. Moving the atoms along the vibration at 91i cm⁻¹ would lower the space group to Cc."]}, "run_times": {"this_property": ["r²SCAN+U finite-difference Γ-point phonons with their ground state (20 atoms, 54 k-points, spin-polarised): 26 min on 16 vCPUs (AMD EPYC).", "r²SCAN+U single point with Berry-phase polarisation, 35 runs (20 atoms, 96 k-points, spin-polarised): 83 s to 3.5 min each on 16 vCPUs, summing to 75 min.", "HSE06 single point (20 atoms, 16 k-points, spin-polarised): 4.4 min on 16 vCPUs (AMD EPYC).", "HSE06 DFPT permittivity and Born charges with their ground state (20 atoms, 16 k-points, spin-polarised): 21 min on 32 vCPUs (AMD EPYC).", "PBEsol+U single point (20 atoms, 32 k-points, spin-polarised): 22 s on 4 vCPUs (AMD EPYC).", "PBEsol+U single point (20 atoms, 120 k-points, spin-polarised): 39 s on 16 vCPUs (AMD EPYC).", "PBEsol+U single point with band energies, 2 runs (20 atoms, 120 k-points, spin-polarised): 44 s (bands at 10 k-points) and 72 s (bands at 79 k-points) on 16 vCPUs (AMD EPYC).", "PBEsol+U DFPT permittivity and Born charges with their ground state, 2 runs (20 atoms, spin-polarised): 2.2 min (16 k-points) and 5.5 min (54 k-points, 96-point k-mesh for the field's response in a reduced basis) on 16 vCPUs (AMD EPYC).", "Together these used 42 vCPU-hours."]}}